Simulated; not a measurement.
{"formula": "ZrCuIn", "space_group": "P6_3mc", "property": "orbital make-up of the electronic states", "method": {"name": "r²SCAN, with Löwdin's projections of the states", "program": "our DFT code", "known_error": "In our tests on 61 crystals, our DFT code and VASP agreed within 0.05 eV on a centre and 1 point on a share nine times in ten, but another choice of orbitals often changes a share by 10 to 60% of itself, and typically moves a centre by 0.1 eV, or by 0.3 for an early metal's d and 0.7 for a metal's p."}, "notes": ["Our DFT code projects the states on free atoms' orbitals, made orthogonal by Löwdin's method, and our own script averages over energy, so counts and shares are approximate.", "A shell's centre is the mean energy of the middle 80% of its filled states, over all its element's atoms, and its marks are the means around their 10% and 90% points. Its count includes its share of the bonds, so a formally empty shell has one too.", "Energies are from the Fermi level, and states are counted down to −12 eV, or −17 for Zr 4d, In 5s and In 5p. A shell may have gaps between its marks, so its centre is a mean and needn't be a level. Weight in a distant band can pull a mark far out, and the centre too.", "Densities of states are of both spins, and are converged to about 5%, except beside narrow peaks and in dips. Those at the Fermi level are averaged over about 0.1 eV, so beside a steep edge they take in its tail.", "The rest of the states lies in shells that aren't named, such as most elements' outer s, or in no orbital, as between the atoms. Most metals' empty p shells aren't projected on, so their neighbours' counts and shares take in part of that weight.", "These states are calculated without spin–orbit coupling, which would split In 5p."], "structure": {"cell": {"a": 4.411, "c": 6.769}, "sites": [["Zr", "2a", 0, 0, 0], ["Cu", "2b", "1/3", "2/3", 0.173], ["In", "2b", "1/3", "2/3", 0.764]], "relaxed_in": "r²SCAN", "starting_structure": "a calculated one from the Alexandria database"}, "values": {"filled_shells": {"Zr 4d": {"electrons_per_atom": 3.0, "centre_eV": -1.88, "lower_mark_eV": -5.1, "upper_mark_eV": -0.5}, "Cu 3d": {"electrons_per_atom": 9.6, "centre_eV": -3.3, "lower_mark_eV": -3.8, "upper_mark_eV": -2.6}, "In 5s": {"electrons_per_atom": 1.2, "centre_eV": -6.08, "lower_mark_eV": -7.7, "upper_mark_eV": -2.5}, "In 5p": {"electrons_per_atom": 2.7, "centre_eV": -2.29, "lower_mark_eV": -5.1, "upper_mark_eV": -0.6}}, "states_at_the_fermi_level_per_eV_per_atom": 0.26, "mean_states_per_eV_per_atom_in_ranges_from_the_fermi_level": {"−1.5 to 0 eV": 0.74, "−0.3 to 0 eV": 0.16, "0 to 0.3 eV": 0.37, "0 to 1.5 eV": 0.46}, "shares_at_the_fermi_level_percent": {"Zr 4d": 69, "In 5p": 17, "Cu 3d": 10, "the rest": 4}, "states_at_the_fermi_level_per_eV_per_atom_of_its_element": {"Zr 4d": 0.54, "Cu 3d": 0.076, "In 5s": 0.002, "In 5p": 0.13}}, "ground_state": {"method": "r²SCAN", "program": "our DFT code", "energy_above_hull_meV_per_atom": 21, "magnetic_order": "none"}, "notes_on_the_results": {"notes": ["Within 1.5 eV of the Fermi level the density of states, per eV and atom and averaged over about 0.1 eV, is highest (1.51) at −0.60 eV. It stays above half of that from −0.93 to −0.43 eV. Within 1.5 eV of the Fermi level it is lowest (0.14) at −0.20 eV.", "The remaining notes are on the crystal's structure and ground state.", "Another structure of this formula, one built by analogy with a form of ZrAuIn, in space group F-43m, lies 15 meV per atom below the crystal."]}, "run_times": {"this_property": ["Our DFT code, r²SCAN single point with density of states (6 atoms, 486 k-points, 2,890-point k-mesh for the density of states): 38 s on 4 vCPUs (AMD EPYC)."]}}